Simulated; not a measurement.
{"formula": "LiTiO2", "space_group": "P-1", "property": "Bader charges", "method": {"name": "r²SCAN+U (U = 1.4 eV on Ti), with Bader's analysis of the density", "program": "our DFT code", "known_error": "In our tests on over 100 crystals, our DFT code's and VASP's mean charges of an element differed by 0.01 e in the median, and by about 0.3 e at most, in perchlorates, where our DFT code's match a calculation with all the electrons."}, "notes": ["A Bader charge is not an oxidation state: in a salt it's usually smaller, and in an alloy it also counts how the atoms share the space.", "Our own script averages the atoms' charges, and gives any maximum of the density on a bond between two like atoms of a non-metal or metalloid to those atoms.", "The remaining notes are on the crystal's structure and ground state.", "r²SCAN+U can choose the wrong magnetic order, or give one to a crystal that really has none.", "A U can give moments to a compound with one d electron that really has none, as it does the metal SrVO₃, and VO₂, whose ions really pair.", "With a U, an order of the d orbitals can distort a crystal far more than it really does."], "caution": "The crystal's structure or ground state is in some doubt; see the notes after the results.", "structure": {"cell": {"a": 5.967, "b": 5.972, "c": 5.989, "alpha": 90.05, "beta": 119.78, "gamma": 119.75}, "sites": [["Li", "1a", 0, 0, 0], ["Li", "1b", 0, 0, 0.5], ["Li", "1d", 0.5, 0, 0], ["Li", "1e", 0.5, 0.5, 0], ["Ti", "1c", 0, 0.5, 0], ["Ti", "1f", 0.5, 0, 0.5], ["Ti", "1g", 0, 0.5, 0.5], ["Ti", "1h", 0.5, 0.5, 0.5], ["O", "2i", 0.0051, 0.2691, 0.2418], ["O", "2i", 0.0093, 0.7362, 0.265], ["O", "2i", 0.494, 0.7564, 0.2624], ["O", "2i", 0.4946, 0.7386, 0.7313]], "relaxed_in": "r²SCAN+U (U = 1.4 eV on Ti)", "starting_structure": "a calculated one from the Materials Project"}, "values": {"mean_charges_e": {"Li": 0.91, "Ti": 1.99, "O": -1.45}, "mean_basin_volumes_Å3": {"Li": 3.1, "Ti": 7.9, "O": 13.5}}, "ground_state": {"method": "r²SCAN+U", "program": "our DFT code", "energy_above_hull_meV_per_atom": 23, "magnetic_order": "ferrimagnetic"}, "notes_on_the_results": {"notes": ["The remaining notes are on the crystal's structure and ground state.", "The crystal's structure is within 0.1 Å of space group I4_1/a.", "The crystal's relaxation began in space group Fd-3m with 16 atoms in the primitive cell, and didn't keep that symmetry.", "The crystal lies 23 meV per atom above another structure of this formula, one from the Materials Project in space group C2/c.", "Against the structure on which the magnetic orders were first compared, the lowest one's relaxation strains the crystal by up to 1.2% and shifts atoms by up to 0.08 Å."]}, "run_times": {"this_property": ["Our DFT code, r²SCAN+U single point with Bader charges (16 atoms, 300 k-points, spin-polarised): 56 s on 16 vCPUs (AMD EPYC)."]}}